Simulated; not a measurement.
{"formula": "V11CrB8", "space_group": "P2/m", "property": "plasma frequency and Fermi velocity", "method": {"name": "r²SCAN", "program": "The DFT code and BoltzTraP2 26.3.1", "known_error": "In our tests on 28 metals, its plasma frequencies missed the measured ones by 13% in the median and were mostly too high, most of all in the magnets Fe and FeSn, at 1.7 and 2.6 times the measured."}, "notes": ["BoltzTraP2 interpolated the bands from 6016 irreducible k-points. The sums over the Fermi surface are at 300 K, without spin–orbit coupling. The plasma frequency is Drude's, unscreened. All electrons are taken to have one mean free path λ, which isn't calculated. Correlations that make electrons heavier are left out.", "The remaining notes are on the crystal's structure and ground state.", "r²SCAN puts the magnetic metals Cr, Fe and Co too low in energy beside many of their compounds, so one that has been made can seem unstable, most of all where that element is among its competing phases."], "structure": {"cell": {"a": 5.681, "b": 2.999, "c": 11.361, "beta": 89.99}, "sites": [["V", "1a", 0, 0, 0], ["V", "2m", 0.5, 0, 0.2506], ["V", "2n", 0.1765, 0.5, 0.3413], ["V", "2n", 0.1788, 0.5, 0.8382], ["V", "2n", 0.3196, 0.5, 0.588], ["V", "2n", 0.3213, 0.5, 0.0895], ["Cr", "1c", 0, 0, 0.5], ["B", "2m", 0.1111, 0, 0.1954], ["B", "2m", 0.1109, 0, 0.6928], ["B", "2m", 0.3878, 0, 0.4446], ["B", "2m", 0.389, 0, 0.9443]], "relaxed_in": "r²SCAN", "starting_structure": "a guess, made by putting other elements into another crystal's structure, and relaxing or resizing it with learned potentials"}, "values": {"plasma_frequency_eV": 3.48, "rms_fermi_velocity_1e5_m_per_s": 4.35, "resistivity_times_mean_free_path_1e-16_ohm_m2": 18.3, "lowest_plasma_frequency_eV": 2.9, "highest_plasma_frequency_eV": 4.1, "resistivity_times_mean_free_path_along_best_axis_1e-16_ohm_m2": 13.3, "resistivity_times_mean_free_path_along_worst_axis_1e-16_ohm_m2": 26.1}, "ground_state": {"method": "r²SCAN", "program": "dft", "energy_above_hull_meV_per_atom": 3, "magnetic_order": "none"}, "notes_on_the_results": {"notes": ["The plasma frequency is 4.10 eV along b, 3.35 at 2° from the normal to the bc plane and 2.90 at 2° from c, with a root mean square of 3.48. On their own k-mesh, these sums have 0.24 states per eV and atom at the Fermi level.", "The resistivity times λ is 13.3 × 10⁻¹⁶ Ω m² along b, 19.7 along a and 26.1 along c, with a harmonic mean of 18.3."]}, "run_times": {"this_property": ["r²SCAN single point with band energies, 15 runs (20 atoms, 224 k-points): from 16 s (bands at 105 k-points) to 53 s (bands at 1,003 k-points) on 16 vCPUs (AMD EPYC), summing to 8.4 min.", "BoltzTraP2, band interpolation and Boltzmann transport, 4 runs (20 atoms): from 4 s (13 bands, 105 irreducible k-points) to 20 s (12 bands, 2,080 irreducible k-points) on 4 vCPUs (AMD EPYC), summing to 33 s.", "BoltzTraP2, band interpolation and Boltzmann transport (20 atoms, 13 bands, 6,016 irreducible k-points): 99 s on 32 vCPUs (AMD EPYC).", "Together these used 3.2 vCPU-hours."]}}